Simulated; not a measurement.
{"formula": "Sc3Pd2Si4", "space_group": "C2/m", "property": "orbital make-up of the electronic states", "method": {"name": "r²SCAN, with Löwdin's projections of the states", "program": "our DFT code", "known_error": "In our tests on 61 crystals, our DFT code and VASP agreed within 0.05 eV on a centre and 1 point on a share nine times in ten, but another choice of orbitals often changes a share by 10 to 60% of itself, and typically moves a centre by 0.1 eV, or by 0.3 for an early metal's d and 0.7 for a metal's p."}, "notes": ["Our DFT code projects the states on free atoms' orbitals, made orthogonal by Löwdin's method, and our own script averages over energy, so counts and shares are approximate.", "A shell's centre is the mean energy of the middle 80% of its filled states, over all its element's atoms, and its marks are the means around their 10% and 90% points. Its count includes its share of the bonds, so a formally empty shell has one too.", "Energies are from the Fermi level, and states are counted down to −12 eV, or −17 for Sc 3d and Si 3p. A shell may have gaps between its marks, so its centre is a mean and needn't be a level. Weight in a distant band can pull a mark far out, and the centre too.", "Densities of states are of both spins, and are converged to about 5%, except beside narrow peaks and in dips. Those at the Fermi level are averaged over about 0.1 eV, so beside a steep edge they take in its tail.", "The rest of the states lies in shells that aren't named, such as most elements' outer s, or in no orbital, as between the atoms. Most metals' empty p shells aren't projected on, so their neighbours' counts and shares take in part of that weight.", "The d shell of Sc is wide enough to take in part of the neighbours' states, so its weight in the filled states and at the Fermi level can be too high."], "values": {"filled_shells": {"Sc 3d": {"electrons_per_atom": 1.9, "centre_eV": -2.11, "lower_mark_eV": -6.6, "upper_mark_eV": -0.3}, "Pd 4d": {"electrons_per_atom": 9.3, "centre_eV": -4.15, "lower_mark_eV": -5.7, "upper_mark_eV": -2.1}, "Si 3p": {"electrons_per_atom": 3.1, "centre_eV": -3.51, "lower_mark_eV": -6.9, "upper_mark_eV": -0.8}}, "states_at_the_fermi_level_per_eV_per_atom": 0.34, "mean_states_per_eV_per_atom_in_ranges_from_the_fermi_level": {"−1.5 to 0 eV": 0.52, "−0.3 to 0 eV": 0.44, "0 to 0.3 eV": 0.36, "0 to 1.5 eV": 0.41}, "shares_at_the_fermi_level_percent": {"Sc 3d": 56, "Si 3p": 24, "Pd 4d": 11, "the rest": 9}, "states_at_the_fermi_level_per_eV_per_atom_of_its_element": {"Sc 3d": 0.56, "Pd 4d": 0.17, "Si 3p": 0.18}}, "structure": {"cell": {"a": 10.244, "b": 4.008, "c": 7.79, "beta": 109.06}, "sites": [["Sc", "2a", 0, 0, 0], ["Sc", "4i", 0.3761, 0, 0.3049], ["Pd", "4i", 0.3178, 0, 0.6501], ["Si", "4i", 0.0756, 0, 0.4099], ["Si", "4i", 0.2816, 0, 0.9369]], "relaxed_in": "r²SCAN", "starting_structure": "a calculated one from the Open Quantum Materials Database"}, "ground_state": {"method": "r²SCAN", "program": "our DFT code", "energy_above_hull_meV_per_atom": 45, "magnetic_order": "none"}, "notes_on_the_results": {"notes": ["Within 1.5 eV of the Fermi level the density of states, per eV and atom and averaged over about 0.1 eV, is highest (0.59) at −0.80 eV. Within 1.5 eV of the Fermi level it is lowest (0.33) at +0.05 eV."]}, "run_times": {"this_property": ["Our DFT code, r²SCAN single point with density of states (9 atoms, 500 k-points, 2,916-point k-mesh for the density of states): 31 s on 16 vCPUs (AMD EPYC)."]}}